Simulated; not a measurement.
{"formula": "CaMg30CoO32", "space_group": "P4/mmm", "property": "band gap", "method": {"name": "HSE06, without phonons or spin–orbit coupling", "program": "dft", "known_error": "In our tests on 44 magnetic insulators of 3d metals, HSE06 missed the measured gap, mostly an edge of absorption, by 0.7 eV on average, and was usually too wide."}, "notes": ["Whether the gap is direct is left open, since the calculated cell is nearly 32 copies of a smaller one, whose bands it folds together.", "Excitations within a partly filled d shell can absorb light far below this gap.", "The remaining notes are on the crystal's structure and ground state.", "r²SCAN+U can choose the wrong magnetic order, or give one to a crystal that really has none."], "caution": "The crystal's structure or ground state is in some doubt; see the notes after the results.", "values": {"band_gap_eV": 4.64, "gap_type": null, "least_direct_gap_eV": null, "sizes_of_the_largest_moments_within_atomic_spheres_μB": {"Co": 2.58}}, "structure": {"cell": {"a": 8.463, "c": 8.455}, "sites": [["Ca", "1a", 0, 0, 0], ["Mg", "1c", 0.5, 0.5, 0], ["Mg", "1d", 0.5, 0.5, 0.5], ["Mg", "2e", 0, 0.5, 0.5], ["Mg", "2f", 0, 0.5, 0], ["Mg", "4j", 0.253, 0.253, 0], ["Mg", "4k", 0.25, 0.25, 0.5], ["Mg", "8s", 0.2534, 0, 0.2532], ["Mg", "8t", 0.2503, 0.5, 0.2505], ["Co", "1b", 0, 0, 0.5], ["O", "2g", 0, 0, 0.261], ["O", "2h", 0.5, 0.5, 0.2504], ["O", "4i", 0, 0.5, 0.2518], ["O", "4l", 0.2625, 0, 0], ["O", "4m", 0.2558, 0, 0.5], ["O", "4n", 0.2522, 0.5, 0], ["O", "4o", 0.2509, 0.5, 0.5], ["O", "8r", 0.2497, 0.2497, 0.2501]], "relaxed_in": "r²SCAN+U (U = 2.3 eV on Co)", "starting_structure": "a calculated one from the Materials Project"}, "ground_state": {"method": "r²SCAN+U", "program": "dft", "energy_above_hull_meV_per_atom": 17, "band_gap_eV": 3.35, "magnetic_order": "ferromagnetic", "kind_of_order_is_decided_in_this_method": false}, "notes_on_the_results": {"notes": ["The remaining notes are on the crystal's structure and ground state.", "The magnetic order is undecided, since the lowest states are too close to rank with confidence. The spins lie 8.5 Å or more apart and hardly couple, so they would be paramagnetic at all but the lowest temperatures.", "The gap depends on the order: in r²SCAN+U and on the same k-points, another state, with opposed spins and no net moment, has a gap that is 0.19 eV wider."]}, "run_times": {"this_property": ["HSE06 single point with band energies (64 atoms, 12 k-points, bands at 4 k-points, spin-polarised): 3.2 min on 32 vCPUs (AMD EPYC)."]}}